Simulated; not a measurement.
{"formula": "KSr2MnBr8", "space_group": "P2/m", "property": "band gap", "method": {"name": "HSE06, without phonons or spin–orbit coupling", "program": "dft", "known_error": "We have no test on such magnets, and in our tests on 44 magnetic insulators of 3d metals HSE06 missed the measured gap by 0.7 eV on average."}, "notes": ["Whether the gap is direct is judged in the zone of the magnetic cell, which is twice as large as the crystal's primitive cell and folds its bands.", "HSE06 can hold up moments and open a false gap in a compound that is really a metal, as many with one d electron or a mixed valence are.", "The remaining notes are on the crystal's structure and ground state.", "r²SCAN+U+rVV10 can choose the wrong magnetic order, or give one to a crystal that really has none."], "caution": "The crystal's structure or ground state is in some doubt; see the notes after the results.", "values": {"band_gap_eV": 1.21, "gap_type": "indirect", "least_direct_gap_eV": 1.28, "sizes_of_the_largest_moments_within_atomic_spheres_μB": {"Mn": 3.99}}, "structure": {"cell": {"a": 6.469, "b": 8.967, "c": 7.123, "beta": 92.27}, "sites": [["K", "1a", 0, 0, 0], ["Sr", "2l", 0.5, 0.2616, 0.5], ["Mn", "1b", 0, 0.5, 0], ["Br", "2m", 0.273, 0, 0.6537], ["Br", "2n", 0.2313, 0.5, 0.6681], ["Br", "4o", 0.2356, 0.3027, 0.1297]], "relaxed_in": "r²SCAN+U+rVV10 (U = 1.7 eV on Mn)", "starting_structure": "a calculated one from the Alexandria database"}, "ground_state": {"method": "r²SCAN+U+rVV10", "program": "dft", "energy_above_hull_meV_per_atom": 120, "band_gap_eV": 0.42, "magnetic_order": "antiferromagnetic", "kind_of_order_is_decided_in_this_method": false}, "notes_on_the_results": {"notes": ["The remaining notes are on the crystal's structure and ground state.", "The magnetic order is undecided, since the lowest states are too close to rank with confidence.", "The gap depends on the order: in r²SCAN+U+rVV10 and on the same k-points, another state, with a net moment of 4.0 μB per formula unit, has a gap that is 0.06 eV narrower."]}, "run_times": {"this_property": ["HSE06 single point with band energies (24 atoms, 12 k-points, bands at 3 k-points, spin-polarised): 1.7 min on 32 vCPUs (Intel Xeon)."]}}